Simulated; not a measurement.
{"film": "amorphous SiO₂ of low density", "guest": "Cu", "method": "Plane-wave PAW DFT in our DFT code, at Γ, in fixed periodic cells with one added atom of the guest. Many starts were proposed by a learned potential, and r²SCAN found every structure here, with a cutoff of 330 eV, coarse grids and a held total spin. Energies are single points at those structures, with a free spin and the program's search for lower electronic states, in r²SCAN, r²SCAN+rVV10 and PBEsol at 570 eV, and in HSE06 and DD-PBE0 at 510 eV. (The cutoffs are smooth, and the program's warnings quote their upper ends, 10% higher.) Another method may prefer another site, spin or path than r²SCAN's. DD-PBE0 is PBE0 with 1/ε∞ of exact exchange, here 0.51. A full shell with a wide gap was tested for a magnetic state only in r²SCAN. There is no spin–orbit coupling, and no thermal or zero-point term. A cell's highest filled and lowest empty Kohn–Sham levels are given where they lie at the guest, shifted for its images, which can put them outside the gap.", "cells": "The film is modelled by 5 periodic cells, with no surface, which were chosen from 12 for a low energy and a wide gap. Each was built from chosen groups, with no dangling bond, by Wooten, Winer and Weaire's bond switching on our own rough springs, at a chosen 1.8 g/cm³, so its chemistry is assumed, and a deposited film has more defects. The learned potential PET-MAD-S 1.6 then relaxed each, with or without a brief anneal, and kept whichever of 60 or more local disturbances lowered it, and r²SCAN+rVV10 relaxed it to zero stress. This record uses 2 of them.", "check_against_measurements": "We found no measured energy of solution or charge level to check these against. Ten ions' bonds in silica, two silicate glasses and As₂Se₃ were a mean of 3.7% from those in X-ray absorption, and mostly too long, which missed our mark of 3%. The measured ions have compensating charges nearby, which these lack, and six are in a glass of another composition.", "known_errors": "Cells scatter by a median 0.14 eV, and in 10 trials another seed's first search moved the stablest energy by a mean of 0.15 eV (each about 6% of a typical one), and at worst by 0.65 eV. In cells four times as large, 9 energies at charge +1 moved by a mean of 0.02 eV (about 1%), 16 at +2 by 0.10 eV (2%), and 10 at higher charges by 0.25 eV (5%), and at worst by 0.53 eV. About a tenth of charged sites have a potential that is centred away from the guest, and can be further off. VASP's r²SCAN, at the same structures, differed from 21 energies of solution by a mean of 0.04 eV (1.5%). A search twice as hard found a site over 0.1 eV lower for 16 of 81 charges, and ended that much higher for 3. Real films have rarer and deeper sites, and other defects, than a few small cells do, and their density may differ.", "film_alone": {"atoms_in_a_cell": {"Si": 36, "O": 72}, "density_g_per_cm3": 1.97, "r²SCAN_permittivity_at_Γ_as_a_median_of_three_cells": {"static": 3.31, "optical": 1.98}, "gap_at_Γ_eV": {"r²SCAN": 6.48, "r²SCAN+rVV10": 6.36, "PBEsol": 5.73, "HSE06": 7.53, "DD-PBE0": 10.99}}, "definitions": "An energy of solution is that of moving one atom from its own crystal (fcc Cu, relaxed in each semilocal method on a dense mesh), or from the vacuum, to the lowest site found in a cell. Any electrons go to or from the middle of that method's gap. A real contact sets another Fermi level, and each eV higher adds the charge × 1 eV, so a negative energy needn't mean that the metal dissolves. A charge is the whole cell's, and needn't be the guest's oxidation state. Its images are corrected by Kumagai and Oba's scheme. Charges from −1 to +2 were tried. A learned potential relaxed over 100 starts in a cell, in its voids and its bonds, and at each charge r²SCAN relaxed the lowest few and some others. In cell 2 r²SCAN also started from low sites found there for Ag. The guest replaces no atom, so a slow reaction with the film could end lower. A charge has values only if r²SCAN leaves no loose electron, hole or spin in the film in at least half of the cells, though the film's own bonds may take up or give a pair of electrons. A level under 0 or over the gap lies in a band. Two of the film's atoms count as bonded up to 0.33 Å over their covalent radii's sum, unless both are Si, Ge, B or P and they share two or more N, O or C neighbours. A bond is listed as broken or made only if their distance also changes by over 0.5 Å, and a metal's contacts with metals, Si or Ge aren't listed.", "stablest_charge_at_mid-gap": {"r²SCAN": "+1", "r²SCAN+rVV10": "+1", "PBEsol": "+1", "HSE06": "+1", "DD-PBE0": "+1"}, "its_mean_energy_of_solution_eV": {"from_its_crystal": {"r²SCAN": 2.12, "r²SCAN+rVV10": 2.06, "PBEsol": 2.27}, "from_the_free_atom": {"r²SCAN": -1.78, "r²SCAN+rVV10": -2.08, "PBEsol": -1.81, "HSE06": -1.62, "DD-PBE0": -2.15}}, "references'_moments_μB": {"the_free_atom": 1.0}, "mean_charge_levels_over_the_valence_edge_eV": {"r²SCAN": {"+2/+1": 0.03, "+1/−1": 4.41}, "r²SCAN+rVV10": {"+2/+1": 0.04, "+1/−1": 4.41}, "PBEsol": {"+2/+1": -0.31, "+1/−1": 3.91}, "HSE06": {"+2/+1": 0.84, "+1/−1": 5.37}, "DD-PBE0": {"+2/+1": 3.36, "+1/−1": 7.85}}, "methods_agree_on": {"the_stablest_charge": true, "the_sign_from_its_crystal": true, "the_sign_from_the_free_atom": true}, "by_charge": {"−1": {"mean_from_its_crystal_eV": {"r²SCAN": 4.46, "r²SCAN+rVV10": 4.52, "PBEsol": 4.36}, "mean_from_the_free_atom_eV": {"r²SCAN": 0.56, "r²SCAN+rVV10": 0.39, "PBEsol": 0.28, "HSE06": 1.59, "DD-PBE0": 2.57}, "r²SCAN_lowest_sites": {"cell 1": {"from_its_crystal_eV": 4.05, "charge_correction_in_that_eV": 0.48, "film's_bonds_changed": {"broken": {"Si–O": 1}}, "neighbours_Å": "O 1.81, Si 2.12", "guest's_Bader_charge_e": 0.09, "cell's_moment_μB": 0, "highest_filled_level": {"over_the_film's_valence_edge_eV": 4.19, "share_on_the_guest": 0.79}, "atoms_within_3.6_Å_of_the_guest_xyz": "O -0.90 -1.53 0.34; Si 1.11 1.77 -0.38; Si -0.52 -2.69 -0.65; O 0.29 0.95 2.76; O 0.74 -2.49 -1.71; O 0.14 2.95 -1.09; O 1.58 2.54 1.01; O -2.31 0.57 2.21; O -2.47 1.90 -0.96; O 2.54 1.67 -1.22; O 0.43 -0.31 -3.27; Si -1.29 2.71 -1.77; Si 1.39 -1.54 -2.83; Si -1.13 0.41 3.31; Si 0.89 2.44 2.44"}, "cell 2": {"from_its_crystal_eV": 4.86, "charge_correction_in_that_eV": 0.43, "film's_bonds_changed": "none", "neighbours_Å": "O 2.06, Si 2.22", "guest's_Bader_charge_e": 0.02, "cell's_moment_μB": 0, "highest_filled_level": {"over_the_film's_valence_edge_eV": 4.75, "share_on_the_guest": 0.61}, "atoms_within_3.6_Å_of_the_guest_xyz": "O 0.54 1.88 -0.64; Si -0.39 -1.93 1.02; O 0.39 -1.06 2.38; O 0.68 0.54 -2.87; O -0.78 -2.87 -0.50; Si 0.81 2.02 -2.27; Si 0.89 3.02 0.50; O -1.18 -1.35 -2.70; O 1.78 2.29 1.59; O -1.84 -2.17 1.89; O 3.38 -1.12 -0.34"}}}, "0": {"mean_from_its_crystal_eV": {"r²SCAN": 3.54, "r²SCAN+rVV10": 3.57, "PBEsol": 3.62}, "mean_from_the_free_atom_eV": {"r²SCAN": -0.35, "r²SCAN+rVV10": -0.56, "PBEsol": -0.46, "HSE06": 0.27, "DD-PBE0": 0.5}, "r²SCAN_lowest_sites": {"cell 1": {"from_its_crystal_eV": 3.55, "film's_bonds_changed": {"broken": {"Si–O": 1}}, "neighbours_Å": "O 1.77, O 2.08, Si 2.24", "guest's_Bader_charge_e": 0.52, "cell's_moment_μB": 1.0, "guest's_Hirshfeld_moment_μB": 0.48, "highest_filled_level": {"over_the_film's_valence_edge_eV": 2.7, "share_on_the_guest": 0.4}, "lowest_empty_level": {"over_the_film's_valence_edge_eV": 3.91, "share_on_the_guest": 0.49}, "atoms_within_3.6_Å_of_the_guest_xyz": "O -0.89 -1.31 -0.79; O 0.05 0.96 1.84; Si 1.03 1.70 -1.02; Si -1.36 0.43 2.56; O -2.52 0.60 1.46; O 1.50 2.57 0.30; Si 0.73 2.49 1.71; Si -0.62 -2.67 -1.54; O -0.07 2.65 -1.76; O 2.36 1.46 -1.91; O -1.22 -1.11 3.01"}, "cell 2": {"from_its_crystal_eV": 3.54, "film's_bonds_changed": "none", "neighbours_Å": "O 2.09, O 2.41, Si 2.45", "guest's_Bader_charge_e": 0.31, "cell's_moment_μB": 1.0, "guest's_Hirshfeld_moment_μB": 0.41, "highest_filled_level": {"over_the_film's_valence_edge_eV": 3.47, "share_on_the_guest": 0.51}, "lowest_empty_level": {"over_the_film's_valence_edge_eV": 4.79, "share_on_the_guest": 0.46}, "atoms_within_3.6_Å_of_the_guest_xyz": "O 0.62 1.80 -0.85; O 0.62 -1.44 1.83; Si -0.50 -2.25 0.82; O -0.66 -2.63 -0.81; Si 1.03 2.99 0.23; O 0.72 0.47 -3.07; O 1.90 2.24 1.33; Si 0.87 1.96 -2.49; O -1.94 -2.11 1.64; O -0.98 1.90 2.60; O 3.29 -1.07 -0.55; O -1.16 -1.36 -3.07"}}}, "+1": {"mean_from_its_crystal_eV": {"r²SCAN": 2.12, "r²SCAN+rVV10": 2.06, "PBEsol": 2.27}, "mean_from_the_free_atom_eV": {"r²SCAN": -1.78, "r²SCAN+rVV10": -2.08, "PBEsol": -1.81, "HSE06": -1.62, "DD-PBE0": -2.15}, "r²SCAN_lowest_sites": {"cell 1": {"from_its_crystal_eV": 2.09, "charge_correction_in_that_eV": 0.42, "film's_bonds_changed": "none", "neighbours_Å": "O 1.88, O 1.89", "guest's_Bader_charge_e": 0.73, "cell's_moment_μB": 0, "highest_filled_level": {"over_the_film's_valence_edge_eV": 0.77, "share_on_the_guest": 0.86}, "atoms_within_3.6_Å_of_the_guest_xyz": "O -1.32 0.73 1.11; O 1.39 -0.47 -1.19; O -0.88 -0.61 -2.50; Si 0.71 -0.40 -2.73; O 0.83 1.83 2.12; Si -0.74 2.10 1.90; Si 2.97 -0.59 -0.55; Si -2.94 0.26 1.16; O 0.66 -2.84 1.44; O -2.95 -1.26 0.68; O 0.20 3.01 -1.29; O 2.89 -1.69 0.62; O 3.46 0.85 -0.01"}, "cell 2": {"from_its_crystal_eV": 2.15, "charge_correction_in_that_eV": 0.43, "film's_bonds_changed": "none", "neighbours_Å": "O 1.98, O 2.03, O 2.19", "guest's_Bader_charge_e": 0.76, "cell's_moment_μB": 0, "highest_filled_level": {"over_the_film's_valence_edge_eV": 1.45, "share_on_the_guest": 0.88}, "atoms_within_3.6_Å_of_the_guest_xyz": "O 0.73 1.63 0.86; O -1.67 -0.88 -0.73; O 1.36 -1.63 -0.54; O -1.82 1.33 1.57; Si -0.60 2.36 1.57; O 2.42 -0.61 1.66; Si -1.66 -0.96 -2.40; O -0.20 -1.56 -2.71; Si 2.75 -1.52 0.33; Si -2.72 -1.78 0.19; Si 1.04 -2.35 -2.00; Si 2.15 2.48 0.52; O 2.92 1.68 -0.65; O -2.85 -1.07 1.60; O -1.85 0.56 -2.93"}}}, "+2": {"mean_from_its_crystal_eV": {"r²SCAN": 5.33, "r²SCAN+rVV10": 5.2, "PBEsol": 5.44}, "mean_from_the_free_atom_eV": {"r²SCAN": 1.43, "r²SCAN+rVV10": 1.07, "PBEsol": 1.36, "HSE06": 1.31, "DD-PBE0": -0.02}, "r²SCAN_lowest_sites": {"cell 1": {"from_its_crystal_eV": 5.27, "charge_correction_in_that_eV": 1.72, "film's_bonds_changed": "none", "neighbours_Å": "O 1.90, O 1.94, O 2.06, O 2.17, O 2.26", "guest's_Bader_charge_e": 1.27, "cell's_moment_μB": 1.0, "guest's_Hirshfeld_moment_μB": 0.7, "lowest_empty_level": {"over_the_film's_valence_edge_eV": -1.02, "share_on_the_guest": 0.69}, "atoms_within_3.6_Å_of_the_guest_xyz": "O 1.07 1.43 0.63; O -1.49 -1.24 -0.14; O 0.94 -1.40 1.19; O 0.02 1.46 -1.60; O 1.24 -1.30 -1.37; Si 0.70 2.56 -0.55; Si 1.33 -2.39 -0.12; Si -2.27 -1.33 1.38; Si -1.26 -2.67 -1.07; O -2.65 0.16 1.78; Si 0.30 -1.61 2.77; Si 2.13 1.57 1.95; O -1.23 -2.01 2.40; Si 0.61 -1.60 -2.90; O 0.03 -3.36 -0.33; Si 0.52 1.33 -3.20; O -0.82 -2.30 -2.57; O 2.81 0.14 2.18; O -0.41 3.53 -0.02"}, "cell 2": {"from_its_crystal_eV": 5.38, "charge_correction_in_that_eV": 1.71, "film's_bonds_changed": "none", "neighbours_Å": "O 1.96, O 2.03, O 2.06, O 2.11", "guest's_Bader_charge_e": 1.29, "cell's_moment_μB": 1.0, "guest's_Hirshfeld_moment_μB": 0.7, "lowest_empty_level": {"over_the_film's_valence_edge_eV": -1.41, "share_on_the_guest": 0.69}, "atoms_within_3.6_Å_of_the_guest_xyz": "O -1.49 -0.91 -0.88; O 0.98 1.66 0.64; O 1.37 -1.38 -0.68; O -1.37 1.09 1.18; Si -0.35 2.39 1.38; O 2.52 -0.50 1.52; Si -1.53 -0.92 -2.60; Si 2.84 -1.38 0.18; O -2.55 -1.17 1.46; Si -2.56 -1.86 0.03; O -0.06 -1.47 -2.92; Si -2.45 0.23 2.21; Si 1.14 -2.24 -2.16; Si 2.39 2.59 0.35; O -1.73 0.60 -3.10"}}}}, "run_times": ["the guest's starting places, by geometry alone, 2 runs: 13 s each on 4 vCPUs (AMD EPYC).", "relaxations with a learned potential, and not DFT, 16 runs (109 atoms): 6 to 24 s each on one shared H100.", "relaxations at each charge, in r²SCAN at the searches' cutoff, in our DFT code, 2 runs (109 atoms): 91 to 115 s each on one H200.", "relaxations at each charge, in r²SCAN at the searches' cutoff, in our DFT code, 5 runs (109 atoms): 41 to 424 s each on 4 vCPUs (AMD EPYC, AMD EPYC 9755).", "single points in r²SCAN, then r²SCAN+rVV10, then PBEsol, with the search for lower states, in our DFT code, 10 runs (108 to 109 atoms): 68 to 361 s each on 8 vCPUs (AMD EPYC, Intel Xeon).", "single points in HSE06, then DD-PBE0, with the search for lower states, in our DFT code, 10 runs (108 to 109 atoms): 13 to 55 s each on one H200.", "relaxations of the film with the guest taken out, in r²SCAN at the searches' cutoff, in our DFT code, 2 runs (108 atoms): 224 to 321 s each on 4 vCPUs (AMD EPYC).", "the free atom in r²SCAN, in our DFT code (1 atoms): 21 s on 8 vCPUs (AMD EPYC).", "the free atom in r²SCAN+rVV10, in our DFT code (1 atoms): 31 s on 8 vCPUs (AMD EPYC).", "the free atom in PBEsol, in our DFT code (1 atoms): 10 s on 8 vCPUs (AMD EPYC).", "the free atom in HSE06, in our DFT code (1 atoms): 35 s on 8 vCPUs (AMD EPYC).", "the free atom in DD-PBE0, in our DFT code (1 atoms): 97 s on 8 vCPUs (AMD EPYC).", "the guest's own crystal, relaxed in r²SCAN, in our DFT code (1 atoms): 8 s on 8 vCPUs (AMD EPYC).", "the guest's own crystal, relaxed in r²SCAN+rVV10, in our DFT code (1 atoms): 10 s on 8 vCPUs (AMD EPYC).", "the guest's own crystal, relaxed in PBEsol, in our DFT code (1 atoms): 7 s on 8 vCPUs (AMD EPYC)."]}